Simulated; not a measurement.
{"formula": "KAl(SeO4)2", "space_group": "P-3", "property": "band gap under pressure", "method": {"name": "r²SCAN, from cells of slightly less and more volume with the shape and atoms relaxed, at 0 K", "program": "dft", "known_error": "In our tests of r²SCAN on nine mostly stiff crystals without moments, the gap's dE/d ln V was on average 1.0 eV from the measured one and its dE/dP 7 meV per GPa, though a soft crystal's error per GPa can be many times that."}, "notes": ["The remaining notes are on the crystal's structure and ground state.", "The gap in r²SCAN is typically 20 to 30% too narrow, by our tests."], "caution": "Some of these results are doubtful; see the notes after them.", "values": {"gap_slope_with_pressure_meV_per_GPa": 8.2, "gap_slope_with_log_volume_eV": -0.19, "least_direct_gap_slope_with_log_volume_eV": -1.37, "hydrostatic_bulk_modulus_GPa": 22.6}, "structure": {"cell": {"a": 4.891, "c": 8.192}, "sites": [["K", "1a", 0, 0, 0], ["Al", "1b", 0, 0, 0.5], ["Se", "2d", "1/3", "2/3", 0.2973], ["O", "2d", "1/3", "2/3", 0.1002], ["O", "6g", 0.0381, 0.3271, 0.3621]], "relaxed_in": "r²SCAN", "starting_structure": "a calculated one, made by putting other elements into a structure from the Materials Project or the Crystallography Open Database and relaxing it with the learned potential PET-OMat"}, "ground_state": {"method": "r²SCAN", "program": "dft", "energy_above_hull_meV_per_atom": 0, "band_gap_eV": 4.53, "magnetic_order": "none"}, "notes_on_the_results": {"notes": ["With 2% less and more volume (steps of 0.02 in ln V), and the shape and atoms relaxed, the pressure changes by +0.48 and −0.43 GPa, which is a bulk modulus of 22.6 GPa. Each 1% of volume changes a by 0.09% and c by 0.81%.", "The r²SCAN gap changes by +3 meV when squeezed and by −5 meV when stretched, so dE/d ln V is −0.19 eV and dE/dP is 8.2 meV per GPa.", "The least direct gap changes by +28 meV when squeezed and by −27 meV when stretched, so its dE/d ln V is −1.37 eV and its dE/dP is 60.9 meV per GPa.", "A slope of under 1 eV in the volume is within the method's error, so even its sign is unsure."]}, "run_times": {"this_property": ["r²SCAN relaxation in a fixed cell, 5 runs (12 atoms, 288 k-points): from 5 s (2 steps) to 12 s (5 steps) on 16 vCPUs (AMD EPYC), summing to 34 s.", "r²SCAN single point with band energies, 3 runs (12 atoms, 75 k-points, bands at 48 k-points): 7 to 8 s each on 4 vCPUs (AMD EPYC), summing to 22 s.", "Together these used 11 vCPU-minutes."]}}